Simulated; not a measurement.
{"material": "amorphous SiO₂/largely crystalline HfO₂ with an oxide layer of 75% Ba and 25% Cs", "family": "dipole layers between amorphous silica and largely crystalline hafnia", "design": {"dopant": "Ba", "codopant": "Cs", "share": 25}, "added_cations_1e14_per_cm2": {"Ba": 5.44, "Cs": 1.81}, "method": "Learned potentials made this structure. NEP89 quenched the two films, and PET-MAD relaxed them, and then, with every mass set to 25 u, melted the middle of the stack at 5000 K, held it at 3200 K for 4.5 ps, cooled it to 1400 K in 9 ps and then to 100 K, and relaxed it. r²SCAN at 500 eV (PAW, Γ point, dipole correction) then relaxed it for up to 12 steps, towards 0.12 eV/Å. Atoms tagged 0 stayed where the potentials put them, and those tagged 2 moved as one body. The undoped stacks' and crystalline oxides' values were calculated beforehand in the DFT code, with the same PAW files. A threshold shift is the vacuum step of a blank, which is the same stack with a layer of HfO₂, less this stack's.", "check_against_measurements": "This method missed its check: for six elements, differences between mean shifts were 0.32 V off, where 0.25 was allowed and predicting no change gives 0.44. That supports a large change's direction, and not its size. The other quantities are unchecked. No measured shift was compared for Ba. No measured shift was compared for Cs.", "limits": "There is no silicon channel, gate metal or fixed charge, and the layer was put at the interface by hand. The potentials have no explicit long-range electrostatics. PET-MAD's energies favour large dipoles more than r²SCAN's do, so it probably exaggerates differences between layers. The slab's free faces can set its gap. The melt's height is fixed by an assumed volume for each oxide, which the added thickness mostly repeats.", "note": "This is one small glass. Its step scatters from glass to glass by 0.6 to 1.2 V, depending on the layer, so only the mean of many is a prediction. A state's shares are as the DFT code divides it among the atoms, and another division would give other shares.", "zero_of_the_shifts": "The blank only adds HfO₂ to HfO₂, which should shift nothing, yet its vacuum step lies 0.26 ± 0.05 V from that of the stack with no layer, for an unknown cause. So the zero of these shifts is unsure by about that much, and those from the blank were mostly more negative than the measured ones.", "threshold_shift_of_all_cells_V": {"mean": -1.542, "standard_error": 0.089, "cells": 127, "mean_from_the_stack_with_no_layer": -1.273}, "left_out_of_the_mean_because": "the gap was under 0.2 eV", "r2SCAN": {"vacuum_step_hafnia_less_silica_eV": -1.064, "slab_gap_eV": 0.049, "highest_filled_state_shares": {"Si": 0.06, "O": 0.57, "Hf": 0.02, "Cs": 0.09, "Ba": 0.27}, "lowest_empty_state_shares": {"Si": 0.0, "O": 0.39, "Hf": 0.61, "Cs": 0.0, "Ba": 0.0}, "threshold_shift_V": -0.542, "largest_force_left_eV_per_angstrom": 0.304, "dopants": {"Ba": {"effective_coordination_number": 4.46, "oxygen_bond_angstrom": 2.652, "share_of_its_oxygens_on_Si": 0.47, "share_of_its_oxygens_on_Hf": 0.53}, "Cs": {"effective_coordination_number": 6.11, "oxygen_bond_angstrom": 3.191, "share_of_its_oxygens_on_Si": 0.64, "share_of_its_oxygens_on_Hf": 0.29}}, "Si_O_Si_bridges": 44, "oxygens_on_one_Si": 8, "O_O_bonds": 1}, "structure_from_the_learned_potentials": {"cell_angstrom": [10.5, 10.5, 30.0], "elements": "Si Si O O Si O O Si O Si Si Si O O O O Si Si O O O O Si O O O O O Si O Si O O O O O Si O Si O Si O O O O O O O O O Si O Si Si Si Si O Si O O O O O Si Si O O O O O O Si O Hf O Hf O O O O O O O O O Hf O Hf Hf O O O O O O Hf Hf O Hf Hf O O O O O O Hf Hf O Hf Hf Hf O O Hf O Hf O O Hf O Hf O O Hf Hf O Hf O O O O O O Hf O O O O Hf O Hf O O Cs Ba O O Ba O O Ba Cs O Ba O O Ba Ba", "tags": "011000010001101000101101010110100101011010111000000101110001111011010101222121111121211212211212111121122221112122212222222212112221112211221111111111111111111", "positions_angstrom": [[4.136, 7.156, 6.345], [8.232, 0.207, 12.664], [7.839, 3.171, 11.18], [8.192, 3.64, 8.663], [0.783, 10.255, 5.997], [3.46, 0.611, 9.029], [5.888, 6.121, 8.563], [4.132, 6.228, 11.62], [10.328, 5.417, 7.942], [1.398, 2.364, 6.49], [1.23, 7.497, 5.916], [6.413, 5.079, 13.426], [8.883, 9.943, 11.299], [1.045, 3.868, 6.066], [2.716, 2.719, 10.208], [9.166, 0.664, 8.862], [3.33, 0.616, 7.421], [4.938, 7.411, 8.96], [5.349, 6.151, 12.687], [4.761, 0.127, 6.882], [2.172, 2.211, 15.545], [6.353, 5.239, 14.98], [5.347, 4.935, 7.541], [3.105, 0.595, 11.787], [4.253, 4.158, 8.45], [7.531, 9.671, 13.664], [7.31, 9.97, 7.098], [0.15, 5.936, 12.457], [9.544, 8.524, 10.925], [4.71, 5.647, 6.226], [8.855, 3.713, 10.089], [0.608, 2.029, 7.871], [0.932, 1.259, 5.361], [1.06, 0.667, 10.138], [3.703, 7.352, 7.904], [3.898, 4.816, 10.959], [5.804, 9.42, 7.166], [5.337, 2.677, 10.494], [9.055, 5.946, 11.971], [8.168, 1.87, 6.716], [10.493, 1.503, 9.255], [9.794, 10.191, 6.593], [9.347, 1.164, 13.282], [6.806, 1.066, 12.136], [1.24, 6.37, 9.986], [0.265, 6.257, 5.472], [1.03, 7.616, 7.545], [5.348, 8.243, 6.098], [2.071, 10.156, 7.015], [5.714, 8.797, 8.67], [7.937, 3.423, 7.09], [10.175, 2.794, 10.204], [8.584, 0.428, 7.34], [2.644, 1.065, 10.345], [4.072, 3.565, 9.95], [1.21, 6.839, 11.54], [6.418, 3.913, 6.913], [10.377, 4.962, 6.379], [2.784, 7.264, 5.488], [4.542, 7.386, 10.538], [0.565, 8.346, 11.603], [9.134, 5.235, 10.526], [0.278, 3.479, 17.085], [0.256, 6.779, 8.71], [6.451, 2.589, 11.675], [8.602, 7.471, 11.753], [2.973, 2.084, 6.792], [9.711, 7.888, 9.413], [0.846, 8.879, 5.146], [0.842, 0.692, 17.205], [8.918, 4.305, 6.135], [1.378, 2.26, 16.945], [3.502, 0.307, 24.79], [10.121, 7.304, 23.327], [5.988, 2.055, 23.027], [8.586, 5.378, 20.76], [5.985, 5.554, 23.034], [4.474, 7.309, 21.144], [5.869, 7.165, 17.389], [4.714, 8.86, 14.948], [6.363, 4.0, 17.598], [10.186, 7.226, 17.206], [0.736, 9.053, 23.034], [9.958, 3.828, 21.187], [0.734, 5.555, 23.04], [0.378, 7.288, 18.997], [3.527, 8.02, 15.329], [2.208, 2.055, 24.419], [5.791, 0.129, 19.442], [8.75, 3.803, 24.795], [8.711, 2.06, 22.831], [4.362, 9.079, 19.167], [9.662, 9.23, 19.071], [3.464, 2.062, 22.835], [7.497, 0.582, 20.42], [10.121, 3.805, 23.324], [3.4, 2.104, 20.7], [1.906, 7.321, 20.907], [0.699, 3.86, 19.202], [8.809, 2.055, 20.781], [5.986, 9.054, 23.032], [6.897, 5.893, 19.878], [10.061, 2.029, 19.244], [3.462, 9.053, 22.838], [3.499, 3.804, 24.793], [8.708, 5.554, 22.838], [2.207, 5.553, 24.424], [3.031, 9.002, 20.708], [4.372, 5.522, 19.144], [8.574, 9.203, 20.73], [2.207, 9.053, 24.422], [0.57, 0.18, 19.16], [8.75, 0.307, 24.785], [8.748, 7.304, 24.797], [7.456, 9.053, 24.42], [9.497, 7.3, 20.928], [10.124, 0.305, 23.318], [6.309, 3.803, 24.845], [3.459, 5.554, 22.837], [7.458, 2.055, 24.415], [3.499, 7.304, 24.792], [4.874, 0.305, 23.32], [6.311, 0.306, 24.845], [1.059, 3.803, 24.851], [3.036, 5.614, 20.711], [7.456, 5.553, 24.422], [7.49, 3.532, 20.475], [5.812, 3.99, 19.424], [1.061, 0.306, 24.845], [1.058, 7.306, 24.854], [6.308, 7.305, 24.847], [9.942, 0.249, 21.186], [6.013, 0.11, 17.499], [1.709, 8.927, 18.899], [4.87, 3.804, 23.32], [8.71, 9.051, 22.837], [4.576, 3.852, 21.208], [2.12, 0.45, 20.464], [0.736, 2.056, 23.032], [4.871, 7.302, 23.321], [4.561, 0.27, 21.196], [5.564, 7.298, 19.302], [6.887, 8.746, 19.798], [1.706, 5.654, 18.974], [0.572, 8.635, 14.872], [7.128, 8.823, 16.143], [9.667, 5.324, 19.098], [6.001, 3.554, 12.922], [8.508, 5.248, 16.815], [7.995, 5.307, 12.989], [2.204, 2.537, 18.384], [5.053, 9.454, 12.52], [7.115, 2.068, 15.632], [2.697, 6.762, 12.218], [4.201, 5.57, 16.424], [2.088, 3.726, 20.722], [4.937, 2.058, 19.344], [1.139, 2.079, 13.188], [3.472, 10.073, 16.843]]}, "structure_after_r2SCAN": {"cell_angstrom": [10.5, 10.5, 30.0], "elements": "Si Si O O Si O O Si O Si Si Si O O O O Si Si O O O O Si O O O O O Si O Si O O O O O Si O Si O Si O O O O O O O O O Si O Si Si Si Si O Si O O O O O Si Si O O O O O O Si O Hf O Hf O O O O O O O O O Hf O Hf Hf O O O O O O Hf Hf O Hf Hf O O O O O O Hf Hf O Hf Hf Hf O O Hf O Hf O O Hf O Hf O O Hf Hf O Hf O O O O O O Hf O O O O Hf O Hf O O Cs Ba O O Ba O O Ba Cs O Ba O O Ba Ba", "tags": "011000010001101000101101010110100101011010111000000101110001111011010101222121111121211212211212111121122221112122212222222212112221112211221111111111111111111", "positions_angstrom": [[4.136, 7.156, 6.345], [8.106, 0.132, 12.675], [7.813, 2.998, 11.143], [8.192, 3.64, 8.663], [0.783, 10.255, 5.997], [3.46, 0.611, 9.029], [5.888, 6.121, 8.563], [4.052, 6.22, 11.594], [10.328, 5.417, 7.942], [1.398, 2.364, 6.49], [1.23, 7.497, 5.916], [6.292, 5.036, 13.363], [8.717, 9.882, 11.25], [1.045, 3.868, 6.066], [2.683, 2.717, 10.145], [9.166, 0.664, 8.862], [3.33, 0.616, 7.421], [4.938, 7.411, 8.96], [5.276, 6.158, 12.656], [4.761, 0.127, 6.882], [1.929, 2.124, 15.968], [6.076, 5.129, 14.916], [5.347, 4.935, 7.541], [3.096, 0.625, 11.793], [4.253, 4.158, 8.45], [7.475, 9.579, 13.705], [7.31, 9.97, 7.098], [0.066, 5.965, 12.466], [9.433, 8.49, 10.886], [4.71, 5.647, 6.226], [8.82, 3.652, 10.116], [0.608, 2.029, 7.871], [0.932, 1.259, 5.361], [1.062, 0.633, 10.101], [3.703, 7.352, 7.904], [3.876, 4.807, 10.925], [5.804, 9.42, 7.166], [5.312, 2.627, 10.417], [8.971, 5.912, 12.008], [8.168, 1.87, 6.716], [10.498, 1.498, 9.264], [9.794, 10.191, 6.593], [9.279, 1.067, 13.206], [6.672, 0.988, 12.158], [1.207, 6.369, 9.982], [0.265, 6.257, 5.472], [1.03, 7.616, 7.545], [5.348, 8.243, 6.098], [2.071, 10.156, 7.015], [5.714, 8.797, 8.67], [7.937, 3.423, 7.09], [10.177, 2.791, 10.185], [8.584, 0.428, 7.34], [2.632, 1.074, 10.354], [4.048, 3.549, 9.943], [1.131, 6.84, 11.545], [6.418, 3.913, 6.913], [10.377, 4.962, 6.379], [2.784, 7.264, 5.488], [4.497, 7.374, 10.512], [0.459, 8.344, 11.556], [9.036, 5.165, 10.58], [-0.17, 3.504, 17.233], [0.256, 6.779, 8.71], [6.389, 2.499, 11.633], [8.499, 7.418, 11.696], [2.973, 2.084, 6.792], [9.649, 7.85, 9.362], [0.846, 8.879, 5.146], [0.22, 0.747, 17.355], [8.918, 4.305, 6.135], [0.904, 2.258, 17.191], [2.573, 0.376, 24.823], [9.192, 7.374, 23.359], [5.059, 2.125, 23.059], [7.681, 5.429, 20.753], [5.056, 5.624, 23.066], [3.589, 7.376, 21.189], [5.124, 7.411, 17.435], [4.614, 9.303, 15.118], [5.5, 4.156, 17.564], [9.247, 7.29, 17.264], [-0.193, 9.123, 23.067], [9.051, 3.887, 21.243], [-0.195, 5.625, 23.072], [-0.542, 7.319, 19.044], [3.456, 8.46, 14.722], [1.28, 2.125, 24.451], [4.92, 0.188, 19.527], [7.821, 3.873, 24.828], [7.782, 2.13, 22.864], [3.458, 9.144, 19.208], [8.725, 9.354, 19.055], [2.535, 2.132, 22.867], [6.631, 0.641, 20.483], [9.192, 3.874, 23.356], [2.515, 2.182, 20.675], [1.028, 7.374, 21.029], [-0.12, 3.91, 19.322], [7.931, 2.123, 20.798], [5.057, 9.124, 23.064], [5.96, 5.957, 19.984], [9.223, 2.094, 19.293], [2.533, 9.122, 22.87], [2.57, 3.874, 24.826], [7.779, 5.623, 22.871], [1.278, 5.623, 24.456], [2.125, 9.05, 20.757], [3.485, 5.627, 19.116], [7.689, 9.279, 20.751], [1.278, 9.123, 24.454], [-0.269, 0.227, 19.229], [7.821, 0.377, 24.818], [7.82, 7.374, 24.829], [6.528, 9.123, 24.452], [8.606, 7.361, 20.923], [9.196, 0.375, 23.351], [5.38, 3.873, 24.877], [2.53, 5.623, 22.869], [6.529, 2.125, 24.448], [2.57, 7.373, 24.824], [3.945, 0.375, 23.353], [5.382, 0.376, 24.877], [0.13, 3.873, 24.883], [2.176, 5.701, 20.746], [6.527, 5.623, 24.454], [6.639, 3.583, 20.38], [4.932, 4.088, 19.38], [0.132, 0.375, 24.877], [0.13, 7.376, 24.887], [5.379, 7.375, 24.88], [9.055, 0.316, 21.234], [5.258, 0.172, 17.645], [0.783, 8.934, 19.021], [3.942, 3.874, 23.352], [7.782, 9.12, 22.869], [3.697, 3.936, 21.219], [1.22, 0.47, 20.588], [-0.192, 2.126, 23.064], [3.942, 7.372, 23.353], [3.654, 0.364, 21.247], [4.673, 7.374, 19.307], [5.966, 8.798, 19.955], [0.803, 5.733, 19.094], [-0.28, 8.464, 14.65], [6.852, 9.027, 16.484], [8.789, 5.324, 19.117], [5.908, 3.536, 12.803], [8.05, 4.959, 16.644], [7.889, 5.294, 13.029], [1.49, 2.491, 18.763], [4.86, 9.356, 12.67], [5.306, 2.083, 15.464], [2.63, 6.774, 12.185], [3.874, 5.76, 16.112], [1.198, 3.838, 20.875], [4.123, 2.134, 19.396], [1.015, 1.969, 13.411], [2.824, 9.941, 16.754]]}, "run_times": ["melt and quench of 2 cells with the learned potential PET-MAD, 64 runs (159 atoms): 1,975 to 6,452 s each on 4 vCPUs (AMD EPYC, Intel Xeon).", "r²SCAN relaxation, 127 runs (159 atoms): 155 to 1,009 s each on 16 vCPUs (AMD EPYC, Intel Xeon).", "HSE06 single point, 4 runs (159 atoms): 439 to 896 s each on 16 vCPUs (AMD EPYC, Intel Xeon).", "r²SCAN relaxation (159 atoms): 468 s on 16 vCPUs (AMD EPYC)."]}